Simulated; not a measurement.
{"material": "Fm-3m Au(110) on I4/mcm W₅Si₃(110)", "family": "joints between two conductors", "design": {"substrate": "W5Si3", "film": "Au", "fit": 1}, "method": "One abrupt interface between two stoichiometric slabs in vacuum, at 0 K, with the film strained to the substrate. Indices are on the axes of each space group's standard setting. Each crystal was relaxed beforehand in r²SCAN+rVV10 in VASP. The learned potential PET-MAD ranked its faces and endings, and with D3 chose the arrangement, and but for magnetic metals and some other magnets set the film's thinning and inner displacements and each slab's far face, which DFT holds as they are. r²SCAN+rVV10 in our DFT code (PAW, 480 eV, dipole correction) relaxed up to 6 Å on each side of the interface, and the same atoms of each slab alone, for up to three pairs of endings. The values are those of the pair with the highest work of separation less the cost of its two cuts, which is the potential's less what the bare slabs gain in DFT.", "check_against_measurements": {"summary": "The works were compared with published values for 30 pairs. The 6 pairs of solid elements, whose values rest on estimated surface energies, were 0.27 J/m² off (root mean square), but the 24 of a metal on a carbide, nitride or boride, mostly measured as liquid drops and then raised by 28% (the median by which the solid metals' calculated surface energies exceed their liquids' measured surface tensions), were 1.3 J/m² too high on average, and their differences hardly beat predicting none (1.15 against 1.26 J/m²). The work functions of 41 faces, nearly all of elements, were 0.31 eV off, and 0.11 eV too low on average. Works between other compounds, and the distance, are unchecked. About a fifth of the library was added after this comparison: most of its magnets, ordered alloys and semimetals, every crystal of over 24 atoms, and those with Pr, Nd or a noble gas.", "properties": {"work of separation": {"bar": "missed, with an error in a change of 1.18 J/m², against a bar of 0.45 and 1.44 for predicting no change", "least_change_taken_as_resolved": "1.45 J/m²"}, "contact potential": {"bar": "missed, with an error in a change of 0.41 eV, against a bar of 0.30 and 0.82 for predicting no change", "least_change_taken_as_resolved": "0.45 eV"}}}, "warnings": ["Nothing tests how far the two crystals would react in time, or whether this interface could be grown. Other faces, endings or oxygen contents can give very different values."], "caution": "Some of these results are doubtful; see the notes after them.", "substrate": {"formula": "W5Si3", "space_group": "I4/mcm", "lattice_lengths_A": [9.595, 9.595, 4.925], "face": "(110)", "cells_in_the_ending": 1, "outer_planes_before_relaxing": "W₂Si, W₂ at 1.0 Å, W₂Si₂ at 2.4 Å", "on_the_relaxed_bare_face": "each element's outermost atom lies at a depth of 0.0 Å for Si and 0.3 Å for W", "bare_work_function_eV": 4.7}, "film": {"formula": "Au", "space_group": "Fm-3m", "lattice_lengths_A": [4.112, 4.112, 4.112], "face": "(110)", "cells_in_the_ending": 1, "outer_planes_before_relaxing": "Au, Au at 1.5 Å, Au at 2.9 Å", "note": "The lattice lengths are the unstrained crystal's, and the bare levels the strained film's.", "bare_work_function_eV": 5.08}, "fit": "6 cells of Au(110) on 2 of W₅Si₃(110), with [1-1-2] along [001], in 66.8 Å² and 112 atoms; the film is strained by −2.2% and −4.7% in the plane and +5.8% along its normal", "values": {"work_of_separation_J_per_m2": 3.18, "shortest_distance_across_A": 2.48, "contact_potential_eV": 0.37}, "standard_errors": {}, "definitions": {"work_of_separation_J_per_m2": "The energy to part the interface into two relaxed slabs, with the film still strained.", "shortest_distance_across_A": "The shortest distance between an atom of the substrate and one of the film.", "contact_potential_eV": "The film's work function less the substrate's, on the bare faces that join."}, "search": ["the learned potential PET-MAD, with D3's dispersion, relaxed 32 placings of 3 pairs of endings, and has a work of separation of 3.31 J/m² for this one", "W₅Si₃ ends, before relaxing and in one cell of its face, in W₂Si, W₂ at 1.0 Å, W₂Si₂ at 2.4 Å"], "other_endings": ["in the same DFT with W₅Si₃ ending in Si, W₂Si at 1.0 Å, W₂ at 2.0 Å (the cut goes through a plane of Si₂, and leaves it partly filled, with Si), which ranks 0.35 J/m² behind: contact potential +0.11 eV and work of separation 2.90 J/m², with a bare work function of 4.97 eV for W₅Si₃ and Au–Si nearest across (its joined cell's furthest atom, of Au, moved 1.69 Å; less sure, for a rearranged joined cell)", "in the same DFT with W₅Si₃ ending in Si₂, W₂Si at 1.0 Å, W₂ at 2.0 Å, which ranks 0.70 J/m² behind: contact potential +0.25 eV and work of separation 2.49 J/m², with a bare work function of 4.83 eV for W₅Si₃ and Au–Si nearest across (its joined cell's furthest atom, of Au, moved 0.94 Å)"], "bonding": "shortest distance across 2.48 Å (Au–Si, the film's atom first); contacts within 1.17 times their covalent radii and 0.7 Å of both atoms' shortest: Au–Si 6.0 per nm² at 2.48–2.72 Å, Au–W 26.9 per nm² at 2.67–3.33 Å", "structure": {"cell_A": [[4.925, 0.0, 0.0], [0.0, 13.57, 0.0], [0.0, 0.0, 38.4]], "symbols": "Si Si W W Si W W W W Si Si W W Si W W Si Si W W Si W W W W Si Si W W Si W W Si Si W W Si W W W W Si Si W W Si W W Si Si W W Si W W W W Si Si W W Si W W Au Au Au Au Au Au Au Au Au Au Au Au Au Au Au Au Au Au Au Au Au Au Au Au Au Au Au Au Au Au Au Au Au Au Au Au Au Au Au Au Au Au Au Au Au Au Au Au", "substrate_atoms": 64, "positions_from_the_learned_potential_A": [[1.23, 0.01, 6.6], [3.69, 0.0, 6.6], [4.92, 4.76, 7.71], [0.0, 2.03, 7.71], [2.46, 3.39, 7.7], [2.46, 1.05, 8.65], [2.46, 5.73, 8.65], [1.23, 3.39, 10.09], [3.7, 3.39, 10.08], [0.0, 5.69, 10.04], [0.0, 1.1, 10.04], [2.47, 5.78, 11.41], [2.46, 1.0, 11.41], [2.46, 3.39, 12.32], [4.93, 2.03, 12.44], [4.93, 4.76, 12.44], [3.69, 0.0, 13.44], [1.23, 0.0, 13.44], [2.47, 4.76, 14.46], [2.47, 2.04, 14.44], [4.92, 3.4, 14.55], [0.0, 1.02, 15.46], [0.0, 5.8, 15.48], [3.72, 3.39, 16.87], [1.25, 3.4, 16.8], [2.47, 5.68, 16.87], [2.47, 1.07, 16.8], [0.01, 5.71, 18.14], [0.06, 1.09, 18.17], [0.09, 3.41, 19.28], [2.43, 2.12, 19.04], [2.49, 4.79, 19.22], [3.69, 6.79, 6.6], [1.23, 6.79, 6.6], [2.46, 11.55, 7.71], [2.46, 8.81, 7.71], [4.92, 10.18, 7.7], [4.93, 7.84, 8.65], [0.0, 12.52, 8.65], [3.69, 10.18, 10.09], [1.23, 10.18, 10.08], [2.47, 12.47, 10.04], [2.46, 7.88, 10.04], [0.0, 12.57, 11.41], [0.0, 7.78, 11.41], [4.93, 10.18, 12.32], [2.46, 8.81, 12.44], [2.46, 11.54, 12.44], [1.23, 6.78, 13.44], [3.69, 6.78, 13.44], [4.92, 11.53, 14.44], [4.92, 8.8, 14.45], [2.48, 10.16, 14.55], [2.46, 7.77, 15.47], [2.46, 12.55, 15.46], [1.21, 10.16, 16.8], [3.67, 10.18, 16.86], [4.91, 12.5, 16.8], [4.92, 7.89, 16.87], [2.39, 12.48, 18.16], [2.45, 7.85, 18.14], [2.38, 10.15, 19.27], [4.9, 8.78, 19.22], [0.07, 11.44, 19.04], [1.21, 10.17, 31.8], [3.67, 10.17, 30.38], [1.21, 10.18, 28.76], [3.67, 10.18, 27.23], [1.23, 10.12, 25.66], [3.71, 10.11, 24.12], [1.3, 10.18, 22.54], [3.82, 10.45, 21.26], [2.85, 12.43, 31.8], [0.39, 12.43, 30.38], [2.85, 12.44, 28.76], [0.39, 12.44, 27.23], [2.85, 12.42, 25.71], [0.38, 12.38, 24.2], [2.77, 12.51, 22.77], [3.69, 13.51, 20.35], [1.21, 3.39, 31.8], [3.67, 3.39, 30.38], [1.21, 3.39, 28.76], [3.67, 3.39, 27.23], [1.19, 3.44, 25.67], [3.64, 3.45, 24.14], [1.14, 3.36, 22.57], [3.56, 3.13, 21.27], [4.5, 1.12, 31.8], [2.03, 1.13, 30.38], [4.5, 1.13, 28.76], [2.03, 1.13, 27.23], [4.49, 1.14, 25.72], [2.03, 1.18, 24.21], [4.55, 1.05, 22.78], [1.23, 0.09, 20.7], [2.85, 5.65, 31.8], [0.39, 5.65, 30.38], [2.85, 5.65, 28.76], [0.39, 5.65, 27.23], [2.83, 5.68, 25.64], [0.35, 5.7, 24.0], [2.79, 5.64, 22.37], [0.29, 5.66, 20.85], [4.5, 7.91, 31.8], [2.03, 7.91, 30.38], [4.5, 7.91, 28.76], [2.03, 7.91, 27.23], [4.52, 7.88, 25.64], [2.08, 7.87, 23.99], [4.58, 7.92, 22.34], [2.17, 7.86, 20.84]], "relaxed_positions_A": [[1.23, 0.01, 6.6], [3.69, 0.0, 6.6], [4.92, 4.76, 7.71], [0.0, 2.03, 7.71], [2.46, 3.39, 7.7], [2.46, 1.05, 8.65], [2.46, 5.73, 8.65], [1.23, 3.39, 10.09], [3.7, 3.39, 10.08], [0.0, 5.69, 10.04], [0.0, 1.1, 10.04], [2.47, 5.78, 11.41], [2.46, 1.0, 11.41], [2.46, 3.39, 12.32], [4.93, 2.03, 12.44], [4.93, 4.76, 12.44], [3.69, 0.0, 13.44], [1.23, 0.0, 13.44], [2.48, 4.78, 14.47], [2.48, 2.03, 14.47], [4.93, 3.4, 14.55], [0.02, 1.02, 15.47], [0.01, 5.79, 15.48], [3.74, 3.38, 16.85], [1.27, 3.38, 16.82], [2.47, 5.66, 16.86], [2.5, 1.06, 16.82], [0.01, 5.75, 18.13], [0.07, 1.07, 18.22], [0.1, 3.43, 19.27], [2.51, 2.15, 19.04], [2.52, 4.79, 19.2], [3.69, 6.79, 6.6], [1.23, 6.79, 6.6], [2.46, 11.55, 7.71], [2.46, 8.81, 7.71], [4.92, 10.18, 7.7], [4.93, 7.84, 8.65], [0.0, 12.52, 8.65], [3.69, 10.18, 10.09], [1.23, 10.18, 10.08], [2.47, 12.47, 10.04], [2.46, 7.88, 10.04], [0.0, 12.57, 11.41], [0.0, 7.78, 11.41], [4.93, 10.18, 12.32], [2.46, 8.81, 12.44], [2.46, 11.54, 12.44], [1.23, 6.78, 13.44], [3.69, 6.78, 13.44], [4.92, 11.53, 14.47], [4.91, 8.79, 14.47], [2.47, 10.17, 14.55], [2.47, 7.78, 15.48], [2.46, 12.55, 15.48], [1.23, 10.18, 16.81], [3.69, 10.18, 16.86], [4.9, 12.51, 16.83], [4.95, 7.9, 16.87], [2.4, 12.49, 18.19], [2.48, 7.81, 18.13], [2.38, 10.12, 19.26], [4.9, 8.77, 19.21], [0.08, 11.4, 19.04], [1.15, 10.18, 31.83], [3.61, 10.18, 30.4], [1.15, 10.18, 28.79], [3.61, 10.18, 27.26], [1.17, 10.11, 25.69], [3.66, 10.09, 24.14], [1.25, 10.16, 22.62], [3.8, 10.48, 21.27], [2.79, 12.44, 31.83], [0.33, 12.44, 30.4], [2.79, 12.44, 28.79], [0.32, 12.44, 27.26], [2.78, 12.41, 25.74], [0.29, 12.38, 24.24], [2.65, 12.5, 22.78], [3.73, 13.37, 20.39], [1.15, 3.39, 31.83], [3.61, 3.39, 30.4], [1.15, 3.4, 28.79], [3.61, 3.4, 27.26], [1.12, 3.46, 25.71], [3.56, 3.49, 24.19], [1.1, 3.35, 22.65], [3.53, 3.17, 21.3], [4.43, 1.13, 31.83], [1.97, 1.13, 30.4], [4.43, 1.13, 28.79], [1.97, 1.13, 27.26], [4.41, 1.15, 25.76], [1.91, 1.17, 24.27], [4.35, 1.08, 22.87], [1.28, 0.66, 20.94], [2.79, 5.65, 31.83], [0.33, 5.65, 30.4], [2.79, 5.66, 28.79], [0.32, 5.66, 27.26], [2.77, 5.7, 25.69], [0.3, 5.71, 24.0], [2.78, 5.66, 22.35], [0.33, 5.63, 20.85], [4.43, 7.92, 31.83], [1.97, 7.92, 30.4], [4.43, 7.92, 28.79], [1.97, 7.92, 27.26], [4.47, 7.88, 25.66], [2.05, 7.85, 24.02], [4.54, 7.91, 22.3], [2.13, 7.91, 20.84]], "largest_force_eV_per_A": 0.071}, "notes_on_the_results": {"warnings": ["The joined cell has rearranged, moving an atom of Au in Au by 1.9 Å, and another search could end elsewhere."]}, "run_times": ["structure search with the learned potential PET-MAD and D3 (112 atoms): 228 s on 16 vCPUs (AMD EPYC).", "r²SCAN+rVV10 relaxation of a slab in our DFT code, 7 runs (48 to 112 atoms): 50 to 797 s each on 16 vCPUs (AMD EPYC).", "r²SCAN+rVV10 single point of a slab in our DFT code, 3 runs (112 atoms): 165 to 515 s each on 60 vCPUs (AMD EPYC, Intel Xeon).", "r²SCAN+rVV10 single point of a slab in our DFT code, 4 runs (48 to 64 atoms): 47 to 133 s each on 16 vCPUs (AMD EPYC, Intel Xeon)."]}